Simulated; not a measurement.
{"formula": "Ca4Sn5Ge2", "space_group": "P2/m", "property": "electric field gradients and quadrupole couplings", "method": {"name": "r²SCAN", "program": "dft", "known_error": "In our tests on 74 crystals, 83 quadrupole couplings of various elements lay typically 10% from the measured ones, and within 25% four times in five, though small ones can be far off."}, "notes": ["The gradients are for atoms at rest. Vzz is the tensor's principal value of largest size. A coupling is the size of eQVzz/h, for the isotope's tabulated quadrupole moment Q (Stone, IAEA, INDC(NDS)-0833, 2021). A site's number counts its element's sites in the structure's order.", "Spin–orbit coupling is left out, which can move the gradients at and beside Sn. In our tests it moved some heavy elements' by next to nothing, and Bi's in Bi₂Se₃ by over half."], "caution": "Some of these results are doubtful; see the notes after them.", "structure": {"cell": {"a": 7.531, "b": 4.513, "c": 8.836, "beta": 94.36}, "sites": [["Ca", "2m", 0.2672, 0, 0.59], ["Ca", "2m", 0.287, 0, 0.1368], ["Sn", "1b", 0, 0.5, 0], ["Sn", "2n", 0.0478, 0.5, 0.3398], ["Sn", "2n", 0.3627, 0.5, 0.8662], ["Ge", "2n", 0.416, 0.5, 0.3716]], "relaxed_in": "r²SCAN", "starting_structure": "a calculated one from the Alexandria database"}, "values": {"sites": {"Ca1": {"Vzz_1e21_V_per_m2": 0.16, "asymmetry": 0.7, "Vzz_axis": "at 45° to its shortest bond (to Ge)", "isotope": "43Ca", "quadrupole_coupling_size_MHz": 0.159, "highest_NQR_line_MHz": 0.032}, "Ca2": {"Vzz_1e21_V_per_m2": -0.64, "asymmetry": 0.74, "Vzz_axis": "at 47° to its shortest bond (to Ge)", "isotope": "43Ca", "quadrupole_coupling_size_MHz": 0.632, "highest_NQR_line_MHz": 0.127}, "Sn1": {"Vzz_1e21_V_per_m2": 22.2, "asymmetry": 0.44}, "Sn2": {"Vzz_1e21_V_per_m2": -15.2, "asymmetry": 0.38}, "Sn3": {"Vzz_1e21_V_per_m2": -17.4, "asymmetry": 0.34}, "Ge": {"Vzz_1e21_V_per_m2": -10.3, "asymmetry": 0.24, "isotope": "73Ge", "quadrupole_coupling_size_MHz": 48.9, "highest_NQR_line_MHz": 8.11}}}, "ground_state": {"method": "r²SCAN", "program": "dft", "energy_above_hull_meV_per_atom": 72, "magnetic_order": "none"}, "notes_on_the_results": {"notes": ["At Ca1, a coarser mesh of k-points changes the gradient by 13%.", "At Sn1, Sn2, Sn3 and Ge, a coarser mesh of k-points may change the gradient by up to a quarter, or by 0.04 × 10²¹ V/m² where it is small.", "The remaining notes are on the crystal's structure and ground state.", "The crystal's relaxation moved far from the starting structure."]}, "run_times": {"this_property": ["r²SCAN single point with electric field gradients, 2 runs (11 atoms): 10 s (320 k-points) and 15 s (630 k-points) on 16 vCPUs (AMD EPYC)."]}}